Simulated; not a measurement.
{"material": "ZrNi on GaAs(110)", "family": "metallic compounds on III–V and II–VI semiconductors", "design": {"semiconductor": "GaAs", "face": "(110)", "contact": "ZrNi"}, "name": "ZrNi on GaAs(110)", "semiconductor": "GaAs", "semiconductor_face": "(110)", "contact": "ZrNi", "contact_structure": "relaxed from COD 2310219", "contact_space_group": "Cmcm", "spin": "none, so any magnetic order is left out", "terminating_element": null, "segregated_element": null, "method": "Periodic cells of alternating semiconductor and contact, each with two interfaces and its own orientation of the contact, which takes the strain. The learned potential PET-MAD chose each cell's endings and arrangement. Our DFT code then relaxed all but the semiconductor's middle in r²SCAN (PAW, 480 eV). A barrier joins r²SCAN's Fermi level to the bulk's HSE06 band edges through the electrostatic potential in that middle, with spin–orbit coupling in the valence edge. It and the interface energy are means of the cell's two interfaces. The interface energy is against the bulk semiconductor and the strained contact, whose strain energy is the learned potential's, at the chemical potentials given, which are in the middle of any range that is left free, and against the pure element for any added atoms. That with no reservoir has each cell at the potentials that favour it least, of those that the two crystals allow. A relaxation has settled once its forces are under 0.12 eV/Å and the next step promises under 0.03 eV, or once they are under 0.35 eV/Å and two steps have gained under 0.03 eV.", "check_against_measurements": {"summary": "This method failed its comparison with measurements on such contacts. Against 47 published barriers of cleanly laid contacts on III–V crystals, nearly all pure metals and two on an antimony-covered face, it was 0.30 eV off (root mean square), and 0.19 eV too low on average. The difference between two contacts on one crystal was 0.22 eV off, which is worse than the 0.17 eV of predicting none, though the difference between two semiconductors under one metal did beat that. These compounds, the ordered alloys and interface energies are unchecked. So these values are this method's, and aren't known to be a real contact's.", "properties": {}}, "notes": ["arsenic's chemical potential is against its layers as r²SCAN relaxed them, which lie much further apart than in grey arsenic", "every interface is clean and at 0 K; the search lets the outer 3 to 4 Å of each crystal mix, which for a reactive metal can take up most or all of the contact, as that may be only 11 Å thick", "the search is short and can miss the lowest arrangement, and the barriers have no image lowering or band bending", "the k-mesh is shifted to leave out the zone's centre, so states at a band's very edge aren't sampled; a negative barrier means that the Fermi level lies in the band, and its size is rough", "VASP supplied the band edges' small steps from the k-mesh to the true extrema, and the spin–orbit shift"], "caution": "Some of these results are doubtful; see the notes after them.", "electron_barrier_eV": 0.62, "hole_barrier_eV": 0.61, "hse06_band_gap_eV": 1.23, "interface_energy_J_per_m2": 0.31, "interface_energy_with_no_reservoir_J_per_m2": 0.58, "values_are": "means over the cells", "cells_without_a_result": 0, "barrier_standard_error_eV": 0.08, "barrier_standard_error_is": "from these cells' scatter", "chemical_potentials_against_the_elements_eV": {"Ga": -0.45, "As": -0.45, "Zr": -0.46, "Ni": -0.46}, "cells": [{"contact_face": "(001)", "contact_strains_percent": [6.2, -2.0], "area_angstrom2": 68.2, "formula": "As38Ga34Ni30Zr32", "electron_barrier_eV": 0.63, "hole_barrier_eV": 0.59, "interface_energy_J_per_m2": 0.18, "rough_electron_barriers_at_the_semiconductors_upper_and_lower_faces_from_the_field_in_its_middle_eV": [0.38, 0.88], "k_mesh": [4, 4, 1], "largest_force_eV_per_angstrom": 0.067, "relaxation_settled": true, "thickest_mixed_layer_angstrom": 1.7, "contact_atoms": 62, "contact_atoms_over_3.6_angstrom_from_the_semiconductors": 36, "structure_from_the_learned_potential": {"lattice_angstrom": [[4.01, 5.671, 0.0], [-8.019, 5.671, 0.0], [2.964, 0.587, 38.849]], "species": ["Zr", "Zr", "Zr", "Ni", "Ni", "Ni", "Ni", "Zr", "Zr", "Ni", "Ni", "Zr", "Ni", "Ni", "Zr", "Zr", "As", "As", "As", "As", "Ga", "As", "Ga", "Zr", "Ga", "Ga", "Ga", "Ga", "As", "As", "As", "Ga", "As", "Ga", "As", "Ga", "As", "Ga", "As", "Ga", "As", "Ga", "As", "Ga", "As", "Ga", "As", "Ga", "As", "Ga", "As", "Ga", "As", "Ga", "As", "Ga", "As", "Ga", "As", "Ga", "As", "Ga", "As", "Ga", "As", "Ga", "As", "Ga", "As", "Ga", "As", "Ga", "As", "As", "As", "As", "Ga", "Ga", "Ga", "Ga", "Ga", "As", "As", "Ga", "As", "As", "Ni", "Ni", "Zr", "Zr", "Zr", "As", "Ga", "As", "Ni", "Ni", "Ni", "Ni", "Zr", "Zr", "Zr", "Zr", "Ni", "Ni", "Ni", "Ni", "Zr", "Zr", "Zr", "Zr", "Zr", "Zr", "Zr", "Zr", "Ni", "Ni", "Ni", "Ni", "Ni", "Ni", "Ni", "Ni", "Zr", "Zr", "Zr", "Zr", "Zr", "Zr", "Zr", "Zr", "Ni", "Ni", "Ni", "Ni"], "cartesian_positions_angstrom": [[-7.032, 6.898, -14.802], [-2.013, 5.511, -14.784], [-0.046, 8.286, -14.731], [2.132, 6.611, -14.689], [0.314, 4.048, -14.679], [-2.759, 8.136, -14.636], [-4.805, 5.298, -14.638], [-4.994, 9.748, -14.614], [-1.345, 2.86, -12.976], [3.644, 6.066, -12.754], [1.267, 2.796, -12.718], [-4.3, 7.135, -12.664], [-1.685, 6.961, -12.632], [-3.341, 4.708, -12.646], [0.878, 5.682, -12.554], [-2.206, 9.796, -12.59], [0.012, 8.319, -11.91], [-5.011, 9.667, -11.71], [-6.547, 6.503, -11.303], [-1.455, 5.097, -11.206], [-2.536, 7.54, -10.351], [2.096, 7.236, -10.218], [-4.031, 5.449, -10.308], [0.348, 3.086, -10.233], [-4.276, 11.175, -9.8], [-1.969, 8.403, -8.114], [-6.013, 8.363, -8.074], [-2.046, 2.866, -8.028], [-4.064, 4.272, -8.105], [-0.013, 4.316, -7.982], [-4.001, 9.8, -7.866], [-4.01, 5.671, -6.015], [-2.005, 7.088, -6.015], [0.0, 0.0, -6.015], [-6.015, 7.088, -6.015], [0.0, 5.671, -6.015], [-2.005, 1.418, -6.015], [-2.005, 8.506, -4.01], [-4.01, 4.253, -4.01], [2.005, 2.835, -4.01], [-4.01, 9.924, -4.01], [-2.005, 2.835, -4.01], [0.0, 4.253, -4.01], [-4.01, 5.671, -2.005], [-2.005, 7.088, -2.005], [0.0, 0.0, -2.005], [-6.015, 7.088, -2.005], [0.0, 5.671, -2.005], [-2.005, 1.418, -2.005], [-2.005, 8.506, 0.0], [-4.01, 4.253, 0.0], [2.005, 2.835, 0.0], [-4.01, 9.924, 0.0], [-2.005, 2.835, 0.0], [0.0, 4.253, 0.0], [-4.01, 5.671, 2.005], [-2.005, 7.088, 2.005], [0.0, 0.0, 2.005], [-6.015, 7.088, 2.005], [0.0, 5.671, 2.005], [-2.005, 1.418, 2.005], [-2.005, 8.506, 4.01], [-4.01, 4.253, 4.01], [2.005, 2.835, 4.01], [-4.01, 9.924, 4.01], [-2.005, 2.835, 4.01], [0.0, 4.253, 4.01], [-4.01, 5.671, 6.015], [-2.005, 7.088, 6.015], [0.0, 0.0, 6.015], [-6.015, 7.088, 6.015], [0.0, 5.671, 6.015], [-2.005, 1.418, 6.015], [-3.956, 4.264, 7.941], [-4.054, 9.887, 8.056], [-0.034, 4.297, 8.083], [-6.083, 8.522, 7.988], [-1.979, 2.806, 8.028], [-1.978, 8.525, 8.079], [-3.773, 6.028, 9.607], [3.741, 5.628, 10.06], [-6.058, 6.909, 9.974], [1.887, 7.217, 10.136], [0.076, 5.478, 10.311], [-1.789, 7.742, 10.532], [-3.265, 4.649, 11.561], [0.205, 8.092, 12.057], [-1.348, 5.978, 12.148], [-5.94, 4.516, 11.992], [-1.064, 3.24, 12.128], [-3.917, 7.341, 12.306], [-4.644, 9.935, 12.159], [-6.765, 7.364, 12.252], [0.845, 6.125, 13.396], [-5.706, 6.2, 14.116], [-2.355, 2.467, 14.24], [-3.289, 9.432, 14.138], [-0.742, 4.688, 14.284], [-0.381, 0.589, 14.225], [-3.384, 4.841, 14.31], [1.717, 3.479, 14.276], [-1.292, 7.668, 14.375], [-3.82, 3.104, 16.268], [-1.886, 5.882, 16.243], [-6.845, 7.267, 16.176], [-4.796, 10.202, 16.161], [-6.1, 4.685, 16.286], [-4.119, 7.526, 16.039], [-1.045, 3.204, 16.357], [0.935, 6.076, 16.28], [-0.261, 0.535, 18.262], [1.753, 3.385, 18.155], [-3.306, 4.848, 18.221], [-1.33, 7.647, 18.169], [-2.533, 2.114, 18.249], [-0.516, 5.001, 18.228], [-5.462, 6.475, 18.204], [-3.581, 9.151, 18.182], [-3.881, 3.08, 20.179], [-1.85, 5.937, 20.206], [-6.815, 7.393, 20.192], [-4.889, 10.108, 20.194], [-6.086, 4.657, 20.148], [-4.079, 7.502, 20.262], [-1.068, 3.258, 20.184], [0.915, 6.069, 20.185], [-0.276, 0.557, 22.11], [1.72, 3.393, 22.244], [-3.294, 4.795, 22.199], [-1.282, 7.667, 22.2], [-2.534, 2.157, 22.146], [-0.532, 4.978, 22.175], [-5.564, 6.317, 22.17], [-3.462, 9.297, 22.18]]}, "structure_relaxed_in_r2scan": {"lattice_angstrom": [[4.01, 5.671, 0.0], [-8.019, 5.671, 0.0], [2.966, 0.618, 38.767]], "species": ["Zr", "Zr", "Zr", "Ni", "Ni", "Ni", "Ni", "Zr", "Zr", "Ni", "Ni", "Zr", "Ni", "Ni", "Zr", "Zr", "As", "As", "As", "As", "Ga", "As", "Ga", "Zr", "Ga", "Ga", "Ga", "Ga", "As", "As", "As", "Ga", "As", "Ga", "As", "Ga", "As", "Ga", "As", "Ga", "As", "Ga", "As", "Ga", "As", "Ga", "As", "Ga", "As", "Ga", "As", "Ga", "As", "Ga", "As", "Ga", "As", "Ga", "As", "Ga", "As", "Ga", "As", "Ga", "As", "Ga", "As", "Ga", "As", "Ga", "As", "Ga", "As", "As", "As", "As", "Ga", "Ga", "Ga", "Ga", "Ga", "As", "As", "Ga", "As", "As", "Ni", "Ni", "Zr", "Zr", "Zr", "As", "Ga", "As", "Ni", "Ni", "Ni", "Ni", "Zr", "Zr", "Zr", "Zr", "Ni", "Ni", "Ni", "Ni", "Zr", "Zr", "Zr", "Zr", "Zr", "Zr", "Zr", "Zr", "Ni", "Ni", "Ni", "Ni", "Ni", "Ni", "Ni", "Ni", "Zr", "Zr", "Zr", "Zr", "Zr", "Zr", "Zr", "Zr", "Ni", "Ni", "Ni", "Ni"], "cartesian_positions_angstrom": [[-7.056, 6.874, -14.733], [-2.04, 5.504, -14.781], [-0.034, 8.25, -14.76], [2.111, 6.54, -14.672], [0.338, 4.07, -14.652], [-2.696, 8.246, -14.631], [-4.935, 5.164, -14.618], [-4.958, 9.737, -14.55], [-1.331, 2.832, -13.014], [3.648, 6.1, -12.644], [1.28, 2.799, -12.697], [-4.314, 7.066, -12.751], [-1.684, 6.867, -12.612], [-3.349, 4.662, -12.628], [0.888, 5.593, -12.506], [-2.165, 9.744, -12.509], [0.045, 8.22, -11.977], [-4.958, 9.609, -11.669], [-6.472, 6.469, -11.247], [-1.449, 5.007, -11.168], [-2.603, 7.62, -10.404], [2.053, 7.148, -10.17], [-3.906, 5.475, -10.284], [0.291, 2.974, -10.228], [-4.231, 11.137, -9.79], [-1.988, 8.406, -8.14], [-6.057, 8.377, -8.08], [-2.035, 2.892, -8.011], [-4.066, 4.279, -8.1], [-0.044, 4.382, -8.038], [-4.022, 9.787, -7.843], [-4.01, 5.671, -6.015], [-2.005, 7.088, -6.015], [0.0, 0.0, -6.015], [-6.015, 7.088, -6.015], [0.0, 5.671, -6.015], [-2.005, 1.418, -6.015], [-2.005, 8.506, -4.01], [-4.01, 4.253, -4.01], [2.005, 2.835, -4.01], [-4.01, 9.924, -4.01], [-2.005, 2.835, -4.01], [0.0, 4.253, -4.01], [-4.01, 5.671, -2.005], [-2.005, 7.088, -2.005], [0.0, 0.0, -2.005], [-6.015, 7.088, -2.005], [0.0, 5.671, -2.005], [-2.005, 1.418, -2.005], [-2.005, 8.506, 0.0], [-4.01, 4.253, 0.0], [2.005, 2.835, 0.0], [-4.01, 9.924, 0.0], [-2.005, 2.835, 0.0], [0.0, 4.253, 0.0], [-4.01, 5.671, 2.005], [-2.005, 7.088, 2.005], [0.0, 0.0, 2.005], [-6.015, 7.088, 2.005], [0.0, 5.671, 2.005], [-2.005, 1.418, 2.005], [-2.005, 8.506, 4.01], [-4.01, 4.253, 4.01], [2.005, 2.835, 4.01], [-4.01, 9.924, 4.01], [-2.005, 2.835, 4.01], [0.0, 4.253, 4.01], [-4.01, 5.671, 6.015], [-2.005, 7.088, 6.015], [0.0, 0.0, 6.015], [-6.015, 7.088, 6.015], [0.0, 5.671, 6.015], [-2.005, 1.418, 6.015], [-3.965, 4.258, 7.939], [-4.048, 9.827, 8.014], [-0.036, 4.319, 8.081], [-6.113, 8.508, 7.994], [-1.982, 2.81, 8.032], [-1.961, 8.492, 8.114], [-3.785, 6.057, 9.588], [3.736, 5.566, 9.994], [-6.101, 6.895, 9.977], [1.938, 7.19, 10.123], [0.089, 5.488, 10.333], [-1.784, 7.807, 10.586], [-3.27, 4.703, 11.541], [0.086, 8.207, 12.151], [-1.346, 6.029, 12.161], [-5.968, 4.61, 12.01], [-1.098, 3.297, 12.101], [-3.897, 7.377, 12.382], [-4.632, 9.968, 12.195], [-6.771, 7.482, 12.231], [0.81, 6.153, 13.404], [-5.673, 6.257, 14.109], [-2.326, 2.466, 14.256], [-3.247, 9.431, 14.146], [-0.738, 4.66, 14.299], [-0.355, 0.634, 14.204], [-3.392, 4.824, 14.302], [1.705, 3.517, 14.31], [-1.295, 7.66, 14.437], [-3.817, 3.16, 16.296], [-1.943, 5.864, 16.25], [-6.874, 7.277, 16.188], [-4.781, 10.275, 16.162], [-6.083, 4.722, 16.275], [-4.125, 7.528, 15.992], [-1.06, 3.21, 16.419], [0.938, 6.091, 16.292], [-0.254, 0.548, 18.269], [1.758, 3.406, 18.114], [-3.32, 4.852, 18.273], [-1.36, 7.648, 18.129], [-2.553, 2.07, 18.248], [-0.496, 5.037, 18.205], [-5.45, 6.505, 18.193], [-3.598, 9.158, 18.155], [-3.963, 3.021, 20.148], [-1.807, 6.008, 20.194], [-6.786, 7.435, 20.17], [-4.892, 10.081, 20.182], [-6.095, 4.658, 20.108], [-4.05, 7.521, 20.246], [-1.063, 3.271, 20.143], [0.924, 6.055, 20.193], [-0.273, 0.558, 22.044], [1.738, 3.399, 22.243], [-3.318, 4.802, 22.069], [-1.3, 7.669, 22.247], [-2.528, 2.164, 22.084], [-0.523, 4.96, 22.156], [-5.559, 6.314, 22.13], [-3.425, 9.311, 22.168]]}}, {"contact_face": "(001)", "contact_strains_percent": [0.8, -1.7], "area_angstrom2": 113.7, "formula": "As70Ga67Ni49Zr53", "electron_barrier_eV": 0.61, "hole_barrier_eV": 0.62, "interface_energy_J_per_m2": 0.48, "depth_of_the_deepest_atom_whose_bonding_differs_from_the_bulks_angstrom": 3.8, "k_mesh": [4, 2, 1], "largest_force_eV_per_angstrom": 0.098, "relaxation_settled": true, "thickest_mixed_layer_angstrom": 2.8, "contact_atoms": 102, "contact_atoms_over_3.6_angstrom_from_the_semiconductors": 58, "structure_from_the_learned_potential": {"lattice_angstrom": [[4.01, 5.671, 0.0], [-12.029, 11.341, 0.0], [3.375, -4.653, 41.709]], "species": ["Zr", "Zr", "Zr", "Ni", "Ni", "Ni", "Zr", "Zr", "Ni", "Zr", "Zr", "Ni", "Ni", "Ni", "Zr", "Zr", "Ni", "Ni", "Zr", "Ni", "Ni", "Zr", "As", "Ni", "Ni", "Zr", "Zr", "Zr", "Ga", "As", "As", "Ni", "As", "Ga", "As", "Ga", "Ga", "Zr", "Zr", "Ga", "Ga", "As", "As", "As", "Ga", "Ga", "As", "Ga", "As", "As", "As", "As", "Ga", "As", "Ga", "As", "Ga", "Ga", "Ga", "Ga", "Ga", "Ga", "Ga", "Ga", "As", "As", "As", "As", "As", "Ga", "As", "Ga", "As", "Ga", "As", "Ga", "As", "Ga", "As", "Ga", "As", "Ga", "As", "Ga", "As", "Ga", "As", "Ga", "As", "Ga", "As", "Ga", "As", "Ga", "As", "Ga", "As", "Ga", "As", "Ga", "As", "Ga", "As", "Ga", "As", "Ga", "As", "Ga", "As", "Ga", "As", "Ga", "As", "Ga", "As", "Ga", "As", "Ga", "As", "Ga", "As", "Ga", "As", "Ga", "As", "Ga", "As", "Ga", "As", "Ga", "As", "Ga", "As", "Ga", "As", "Ga", "As", "Ga", "As", "As", "As", "As", "As", "Ga", "As", "Ga", "Ga", "Ga", "Ga", "Ga", "Ga", "Ga", "Ga", "As", "As", "As", "As", "Ga", "As", "Zr", "Zr", "As", "As", "As", "As", "Ni", "Ga", "Ga", "As", "Zr", "Zr", "Ga", "Ni", "Zr", "Ni", "Zr", "Ni", "Ni", "Ni", "Ni", "Zr", "Zr", "Zr", "Ni", "Zr", "Zr", "Zr", "Zr", "Ni", "Ni", "Ni", "Ni", "Ni", "Ni", "Zr", "Zr", "Zr", "Ni", "Ni", "Ni", "Ni", "Ni", "Ni", "Ni", "Zr", "Zr", "Zr", "Zr", "Zr", "Zr", "Zr", "Zr", "Zr", "Zr", "Zr", "Zr", "Zr", "Zr", "Ni", "Ni", "Ni", "Ni", "Ni", "Ni", "Ni", "Ni", "Ni", "Ni", "Ni", "Ni", "Ni", "Ni", "Zr", "Zr", "Zr", "Zr", "Zr", "Zr", "Zr"], "cartesian_positions_angstrom": [[0.133, 1.744, -18.119], [-5.529, 5.859, -17.978], [-6.673, 12.348, -17.868], [-8.46, 10.314, -17.848], [2.216, 5.506, -17.858], [-2.839, 6.112, -17.821], [-0.986, 8.295, -17.801], [-7.352, 15.549, -17.772], [-9.139, 13.696, -17.843], [-6.09, 9.098, -17.755], [-0.412, 4.994, -17.768], [-2.308, 3.022, -17.793], [-3.983, 12.658, -17.776], [-3.44, 9.731, -17.778], [-9.613, 11.882, -16.165], [-3.637, 7.827, -15.96], [3.628, 6.066, -15.882], [-1.452, 6.448, -15.836], [-8.766, 8.716, -15.825], [-1.903, 10.243, -15.792], [-6.377, 7.012, -15.79], [2.041, 3.827, -15.763], [-0.67, 2.873, -15.776], [-7.081, 11.013, -15.613], [-7.553, 13.543, -15.581], [-3.037, 4.47, -15.618], [-4.343, 11.064, -15.57], [1.112, 6.91, -15.605], [-7.194, 15.708, -14.76], [-6.088, 9.036, -14.798], [-1.045, 8.437, -14.723], [-0.214, 4.839, -14.549], [-5.973, 12.715, -13.995], [-4.982, 5.964, -14.021], [-9.405, 13.258, -13.93], [-8.75, 10.853, -13.796], [2.76, 5.944, -13.615], [-2.023, 6.321, -13.211], [-7.32, 7.377, -12.911], [-4.529, 8.209, -12.905], [-1.848, 2.473, -12.235], [-0.037, 4.211, -12.282], [-3.653, 10.392, -12.22], [-3.626, 4.374, -12.126], [-1.757, 8.864, -12.063], [-6.137, 14.156, -11.876], [-8.039, 15.783, -11.947], [-9.972, 14.314, -11.833], [-8.054, 9.793, -11.811], [-6.009, 7.176, -10.245], [-1.943, 7.154, -10.132], [1.975, 7.072, -10.016], [-0.002, 5.611, -10.138], [-6.058, 12.682, -9.944], [-4.003, 5.755, -10.052], [-10.012, 12.789, -9.943], [-3.949, 11.352, -9.968], [-8.062, 11.295, -9.892], [-8.014, 17.095, -9.895], [-6.01, 8.451, -8.103], [-2.023, 2.83, -8.02], [-1.962, 8.534, -8.03], [-6.034, 14.159, -7.99], [-10.038, 14.215, -7.972], [-0.029, 4.261, -8.065], [-3.984, 4.298, -8.057], [-4.005, 9.89, -8.027], [-8.014, 15.59, -7.984], [-8.025, 9.859, -7.956], [-8.019, 11.341, -6.015], [-6.015, 12.759, -6.015], [-4.01, 5.671, -6.015], [-2.005, 7.088, -6.015], [-4.01, 11.341, -6.015], [-6.015, 7.088, -6.015], [0.0, 0.0, -6.015], [-10.024, 12.759, -6.015], [0.0, 5.671, -6.015], [2.005, 7.088, -6.015], [-6.015, 14.176, -4.01], [-8.019, 9.924, -4.01], [-2.005, 8.506, -4.01], [-4.01, 4.253, -4.01], [-6.015, 8.506, -4.01], [-4.01, 9.924, -4.01], [2.005, 2.835, -4.01], [-8.019, 15.594, -4.01], [-2.005, 2.835, -4.01], [0.0, 4.253, -4.01], [-8.019, 11.341, -2.005], [-6.015, 12.759, -2.005], [-4.01, 5.671, -2.005], [-2.005, 7.088, -2.005], [-4.01, 11.341, -2.005], [-6.015, 7.088, -2.005], [4.01, 5.671, -2.005], [-10.024, 12.759, -2.005], [0.0, 5.671, -2.005], [2.005, 7.088, -2.005], [-6.015, 14.176, 0.0], [-8.019, 9.924, 0.0], [-2.005, 8.506, 0.0], [-4.01, 4.253, 0.0], [-6.015, 8.506, 0.0], [-4.01, 9.924, 0.0], [2.005, 2.835, 0.0], [-8.019, 15.594, 0.0], [-2.005, 2.835, 0.0], [0.0, 4.253, 0.0], [-8.019, 11.341, 2.005], [-6.015, 12.759, 2.005], [-4.01, 5.671, 2.005], [-2.005, 7.088, 2.005], [-4.01, 11.341, 2.005], [-6.015, 7.088, 2.005], [0.0, 0.0, 2.005], [-10.024, 12.759, 2.005], [0.0, 5.671, 2.005], [2.005, 7.088, 2.005], [-6.015, 14.176, 4.01], [-8.019, 9.924, 4.01], [-2.005, 8.506, 4.01], [-4.01, 4.253, 4.01], [-6.015, 8.506, 4.01], [-4.01, 9.924, 4.01], [2.005, 2.835, 4.01], [-8.019, 15.594, 4.01], [-2.005, 2.835, 4.01], [0.0, 4.253, 4.01], [-8.019, 11.341, 6.015], [-6.015, 12.759, 6.015], [-4.01, 5.671, 6.015], [-2.005, 7.088, 6.015], [-4.01, 11.341, 6.015], [-6.015, 7.088, 6.015], [0.0, 0.0, 6.015], [-10.024, 12.759, 6.015], [0.0, 5.671, 6.015], [2.005, 7.088, 6.015], [-8.155, 15.315, 7.876], [-4.051, 4.221, 7.956], [-0.051, 4.299, 8.008], [-4.023, 9.964, 8.01], [-2.044, 2.895, 7.939], [-8.028, 9.987, 8.166], [-2.074, 8.545, 7.992], [-6.019, 8.525, 8.096], [-5.961, 14.118, 8.095], [-10.345, 13.857, 8.225], [-11.613, 11.617, 9.046], [-0.146, 5.913, 9.857], [-3.931, 5.647, 9.882], [-3.76, 11.494, 9.877], [2.031, 7.121, 9.98], [-2.118, 7.268, 10.101], [-5.746, 12.817, 10.175], [-5.786, 7.191, 10.202], [-7.586, 11.206, 10.37], [-8.894, 13.399, 10.551], [2.759, 4.609, 11.034], [0.539, 1.853, 11.173], [-10.63, 10.419, 11.519], [0.083, 4.456, 11.758], [-3.844, 4.298, 11.957], [-3.365, 10.561, 12.114], [-8.942, 11.838, 12.306], [-3.022, 7.74, 12.5], [2.115, 6.998, 12.639], [-8.182, 8.255, 12.736], [-6.907, 13.57, 12.768], [-5.808, 7.166, 13.169], [-9.83, 13.659, 13.548], [1.66, 4.83, 13.565], [-0.779, 6.439, 13.599], [-4.661, 11.856, 13.572], [-6.792, 10.409, 13.579], [0.872, 8.667, 13.712], [-4.437, 9.318, 13.658], [-9.481, 9.957, 13.67], [-3.455, 5.693, 13.706], [-7.744, 16.989, 13.823], [-1.567, 9.714, 14.011], [-0.436, 3.226, 14.076], [-6.325, 12.155, 15.558], [-3.354, 7.644, 15.574], [-8.967, 11.74, 15.587], [1.819, 6.879, 15.676], [-8.503, 8.382, 15.569], [-5.812, 8.769, 15.631], [-5.285, 5.929, 15.645], [-6.857, 15.311, 15.681], [-0.026, 5.099, 15.736], [-0.574, 7.964, 15.722], [0.699, 1.646, 15.763], [-4.032, 10.839, 15.821], [2.459, 3.708, 15.913], [-2.817, 4.484, 15.919], [-9.304, 9.944, 17.713], [-9.832, 13.177, 17.762], [1.554, 5.282, 17.797], [0.99, 8.297, 17.788], [-3.683, 6.102, 17.759], [-4.207, 9.056, 17.741], [-4.805, 12.468, 17.724], [-6.684, 10.402, 17.68], [-7.15, 13.656, 17.741], [-7.682, 16.94, 17.735], [-0.297, 3.172, 17.738], [-0.91, 6.434, 17.843], [-1.512, 9.635, 17.68], [-6.116, 7.213, 17.774], [2.39, 3.624, 19.743], [1.834, 6.887, 19.856], [-2.795, 4.434, 19.738], [-3.373, 7.67, 19.845], [-3.944, 10.865, 19.722], [-8.525, 8.444, 19.847], [-9.07, 11.7, 19.774], [-6.92, 15.387, 19.77], [0.533, 1.664, 19.796], [-0.044, 4.824, 19.804], [-0.652, 8.193, 19.81], [-5.234, 5.634, 19.79], [-5.817, 8.916, 19.792], [-6.372, 12.106, 19.76], [-9.398, 10.074, 21.822], [-9.908, 13.236, 21.853], [1.561, 5.074, 21.832], [0.969, 8.501, 21.848], [-3.572, 5.891, 21.829], [-4.193, 9.259, 21.839], [-4.765, 12.281, 21.787], [-6.644, 10.448, 21.816], [-7.252, 13.673, 21.809], [-7.749, 16.912, 21.813], [-0.288, 3.189, 21.913], [-0.885, 6.406, 21.78], [-1.457, 9.643, 21.889], [-6.026, 7.176, 21.848]]}, "structure_relaxed_in_r2scan": {"lattice_angstrom": [[4.01, 5.671, 0.0], [-12.029, 11.341, 0.0], [3.373, -4.658, 41.677]], "species": ["Zr", "Zr", "Zr", "Ni", "Ni", "Ni", "Zr", "Zr", "Ni", "Zr", "Zr", "Ni", "Ni", "Ni", "Zr", "Zr", "Ni", "Ni", "Zr", "Ni", "Ni", "Zr", "As", "Ni", "Ni", "Zr", "Zr", "Zr", "Ga", "As", "As", "Ni", "As", "Ga", "As", "Ga", "Ga", "Zr", "Zr", "Ga", "Ga", "As", "As", "As", "Ga", "Ga", "As", "Ga", "As", "As", "As", "As", "Ga", "As", "Ga", "As", "Ga", "Ga", "Ga", "Ga", "Ga", "Ga", "Ga", "Ga", "As", "As", "As", "As", "As", "Ga", "As", "Ga", "As", "Ga", "As", "Ga", "As", "Ga", "As", "Ga", "As", "Ga", "As", "Ga", "As", "Ga", "As", "Ga", "As", "Ga", "As", "Ga", "As", "Ga", "As", "Ga", "As", "Ga", "As", "Ga", "As", "Ga", "As", "Ga", "As", "Ga", "As", "Ga", "As", "Ga", "As", "Ga", "As", "Ga", "As", "Ga", "As", "Ga", "As", "Ga", "As", "Ga", "As", "Ga", "As", "Ga", "As", "Ga", "As", "Ga", "As", "Ga", "As", "Ga", "As", "Ga", "As", "Ga", "As", "As", "As", "As", "As", "Ga", "As", "Ga", "Ga", "Ga", "Ga", "Ga", "Ga", "Ga", "Ga", "As", "As", "As", "As", "Ga", "As", "Zr", "Zr", "As", "As", "As", "As", "Ni", "Ga", "Ga", "As", "Zr", "Zr", "Ga", "Ni", "Zr", "Ni", "Zr", "Ni", "Ni", "Ni", "Ni", "Zr", "Zr", "Zr", "Ni", "Zr", "Zr", "Zr", "Zr", "Ni", "Ni", "Ni", "Ni", "Ni", "Ni", "Zr", "Zr", "Zr", "Ni", "Ni", "Ni", "Ni", "Ni", "Ni", "Ni", "Zr", "Zr", "Zr", "Zr", "Zr", "Zr", "Zr", "Zr", "Zr", "Zr", "Zr", "Zr", "Zr", "Zr", "Ni", "Ni", "Ni", "Ni", "Ni", "Ni", "Ni", "Ni", "Ni", "Ni", "Ni", "Ni", "Ni", "Ni", "Zr", "Zr", "Zr", "Zr", "Zr", "Zr", "Zr"], "cartesian_positions_angstrom": [[0.111, 1.736, -18.109], [-5.558, 5.876, -17.997], [-6.688, 12.347, -17.896], [-8.485, 10.31, -17.855], [2.197, 5.532, -17.858], [-2.843, 6.15, -17.85], [-0.974, 8.314, -17.811], [-7.355, 15.552, -17.786], [-9.134, 13.669, -17.839], [-6.08, 9.096, -17.761], [-0.424, 5.009, -17.783], [-2.324, 3.033, -17.798], [-4.008, 12.672, -17.808], [-3.453, 9.725, -17.799], [-9.585, 11.86, -16.154], [-3.616, 7.825, -15.961], [3.638, 6.037, -15.899], [-1.434, 6.427, -15.898], [-8.745, 8.677, -15.851], [-1.882, 10.233, -15.799], [-6.378, 7.017, -15.819], [2.033, 3.804, -15.82], [-0.653, 2.877, -15.744], [-7.069, 11.003, -15.636], [-7.538, 13.512, -15.587], [-3.023, 4.474, -15.641], [-4.326, 11.052, -15.615], [1.152, 6.913, -15.614], [-7.19, 15.681, -14.803], [-6.072, 9.033, -14.841], [-1.044, 8.41, -14.744], [-0.201, 4.852, -14.516], [-5.949, 12.716, -13.975], [-4.967, 5.957, -14.054], [-9.452, 13.264, -13.935], [-8.705, 10.861, -13.792], [2.744, 5.9, -13.618], [-2.002, 6.331, -13.21], [-7.279, 7.352, -12.953], [-4.545, 8.248, -13.014], [-1.828, 2.463, -12.224], [-0.048, 4.211, -12.237], [-3.664, 10.383, -12.172], [-3.592, 4.364, -12.13], [-1.748, 8.908, -12.07], [-6.164, 14.153, -11.866], [-8.039, 15.802, -11.939], [-9.977, 14.336, -11.827], [-8.065, 9.756, -11.804], [-6.028, 7.177, -10.239], [-1.946, 7.182, -10.118], [1.952, 7.065, -9.994], [-0.034, 5.612, -10.117], [-6.077, 12.678, -9.926], [-3.996, 5.774, -10.071], [-10.014, 12.787, -9.938], [-3.956, 11.358, -9.938], [-8.076, 11.282, -9.902], [-8.028, 17.101, -9.886], [-6.014, 8.441, -8.107], [-2.03, 2.833, -8.02], [-1.963, 8.543, -8.026], [-6.041, 14.16, -7.992], [-10.037, 14.213, -7.976], [-0.031, 4.257, -8.048], [-3.986, 4.311, -8.054], [-4.018, 9.889, -8.0], [-8.016, 15.596, -7.978], [-8.027, 9.861, -7.952], [-8.019, 11.341, -6.015], [-6.015, 12.759, -6.015], [-4.01, 5.671, -6.015], [-2.005, 7.088, -6.015], [-4.01, 11.341, -6.015], [-6.015, 7.088, -6.015], [0.0, 0.0, -6.015], [-10.024, 12.759, -6.015], [0.0, 5.671, -6.015], [2.005, 7.088, -6.015], [-6.015, 14.176, -4.01], [-8.019, 9.924, -4.01], [-2.005, 8.506, -4.01], [-4.01, 4.253, -4.01], [-6.015, 8.506, -4.01], [-4.01, 9.924, -4.01], [2.005, 2.835, -4.01], [-8.019, 15.594, -4.01], [-2.005, 2.835, -4.01], [0.0, 4.253, -4.01], [-8.019, 11.341, -2.005], [-6.015, 12.759, -2.005], [-4.01, 5.671, -2.005], [-2.005, 7.088, -2.005], [-4.01, 11.341, -2.005], [-6.015, 7.088, -2.005], [4.01, 5.671, -2.005], [-10.024, 12.759, -2.005], [0.0, 5.671, -2.005], [2.005, 7.088, -2.005], [-6.015, 14.176, 0.0], [-8.019, 9.924, 0.0], [-2.005, 8.506, 0.0], [-4.01, 4.253, 0.0], [-6.015, 8.506, 0.0], [-4.01, 9.924, 0.0], [2.005, 2.835, 0.0], [-8.019, 15.594, 0.0], [-2.005, 2.835, 0.0], [0.0, 4.253, 0.0], [-8.019, 11.341, 2.005], [-6.015, 12.759, 2.005], [-4.01, 5.671, 2.005], [-2.005, 7.088, 2.005], [-4.01, 11.341, 2.005], [-6.015, 7.088, 2.005], [0.0, 0.0, 2.005], [-10.024, 12.759, 2.005], [0.0, 5.671, 2.005], [2.005, 7.088, 2.005], [-6.015, 14.176, 4.01], [-8.019, 9.924, 4.01], [-2.005, 8.506, 4.01], [-4.01, 4.253, 4.01], [-6.015, 8.506, 4.01], [-4.01, 9.924, 4.01], [2.005, 2.835, 4.01], [-8.019, 15.594, 4.01], [-2.005, 2.835, 4.01], [0.0, 4.253, 4.01], [-8.019, 11.341, 6.015], [-6.015, 12.759, 6.015], [-4.01, 5.671, 6.015], [-2.005, 7.088, 6.015], [-4.01, 11.341, 6.015], [-6.015, 7.088, 6.015], [0.0, 0.0, 6.015], [-10.024, 12.759, 6.015], [0.0, 5.671, 6.015], [2.005, 7.088, 6.015], [-8.155, 15.324, 7.847], [-4.044, 4.216, 7.956], [-0.03, 4.289, 8.007], [-4.025, 9.964, 8.004], [-2.03, 2.894, 7.952], [-8.037, 9.989, 8.159], [-2.074, 8.538, 8.003], [-6.028, 8.523, 8.099], [-5.976, 14.121, 8.084], [-10.32, 13.825, 8.25], [-11.606, 11.598, 9.087], [-0.121, 5.901, 9.85], [-3.92, 5.672, 9.868], [-3.776, 11.509, 9.884], [2.047, 7.109, 9.984], [-2.089, 7.275, 10.122], [-5.791, 12.813, 10.139], [-5.788, 7.196, 10.199], [-7.569, 11.139, 10.439], [-8.888, 13.394, 10.57], [2.732, 4.596, 11.094], [0.541, 1.825, 11.217], [-10.649, 10.441, 11.52], [0.031, 4.421, 11.757], [-3.753, 4.308, 11.976], [-3.352, 10.516, 12.104], [-8.946, 11.837, 12.325], [-3.04, 7.759, 12.52], [2.114, 6.986, 12.664], [-8.189, 8.269, 12.766], [-6.911, 13.614, 12.728], [-5.814, 7.168, 13.171], [-9.833, 13.669, 13.539], [1.628, 4.826, 13.594], [-0.73, 6.457, 13.558], [-4.636, 11.85, 13.548], [-6.798, 10.418, 13.651], [0.849, 8.669, 13.739], [-4.457, 9.338, 13.685], [-9.513, 9.963, 13.714], [-3.506, 5.722, 13.721], [-7.734, 16.971, 13.864], [-1.553, 9.749, 14.048], [-0.446, 3.231, 14.094], [-6.345, 12.223, 15.577], [-3.338, 7.664, 15.563], [-8.971, 11.774, 15.586], [1.79, 6.894, 15.71], [-8.492, 8.408, 15.603], [-5.797, 8.734, 15.655], [-5.289, 5.969, 15.664], [-6.91, 15.268, 15.709], [-0.073, 5.128, 15.738], [-0.571, 7.982, 15.739], [0.652, 1.646, 15.757], [-4.032, 10.856, 15.809], [2.441, 3.711, 15.918], [-2.814, 4.509, 15.925], [-9.308, 9.965, 17.7], [-9.841, 13.179, 17.74], [1.554, 5.294, 17.784], [0.999, 8.297, 17.784], [-3.669, 6.137, 17.756], [-4.189, 9.063, 17.736], [-4.801, 12.471, 17.731], [-6.663, 10.394, 17.625], [-7.152, 13.658, 17.757], [-7.699, 16.935, 17.724], [-0.291, 3.174, 17.734], [-0.9, 6.456, 17.878], [-1.506, 9.64, 17.651], [-6.102, 7.212, 17.797], [2.389, 3.633, 19.726], [1.837, 6.902, 19.857], [-2.792, 4.449, 19.711], [-3.386, 7.694, 19.86], [-3.951, 10.878, 19.708], [-8.529, 8.459, 19.827], [-9.074, 11.705, 19.74], [-6.932, 15.408, 19.752], [0.526, 1.684, 19.779], [-0.048, 4.806, 19.778], [-0.674, 8.233, 19.787], [-5.231, 5.627, 19.773], [-5.839, 8.957, 19.779], [-6.384, 12.082, 19.755], [-9.395, 10.072, 21.793], [-9.892, 13.238, 21.821], [1.575, 5.074, 21.804], [0.964, 8.524, 21.82], [-3.561, 5.869, 21.807], [-4.2, 9.297, 21.819], [-4.756, 12.272, 21.772], [-6.652, 10.451, 21.812], [-7.239, 13.663, 21.769], [-7.74, 16.915, 21.773], [-0.287, 3.186, 21.898], [-0.878, 6.402, 21.73], [-1.46, 9.642, 21.862], [-6.029, 7.182, 21.808]]}}, {"contact_face": "(010)", "contact_strains_percent": [4.5, -5.8], "area_angstrom2": 90.9, "formula": "As59Ga58Ni28Zr39", "electron_barrier_eV": 0.8, "hole_barrier_eV": 0.42, "interface_energy_J_per_m2": 0.2, "rough_electron_barriers_at_the_semiconductors_upper_and_lower_faces_from_the_field_in_its_middle_eV": [0.73, 0.87], "k_mesh": [4, 2, 1], "largest_force_eV_per_angstrom": 0.063, "relaxation_settled": true, "thickest_mixed_layer_angstrom": 2.8, "contact_atoms": 67, "contact_atoms_over_3.6_angstrom_from_the_semiconductors": 36, "structure_from_the_learned_potential": {"lattice_angstrom": [[-8.019, 0.0, 0.0], [-4.01, -11.341, 0.0], [-0.654, -1.191, 41.385]], "species": ["Ni", "Ni", "Ni", "Ni", "Ni", "Ni", "Ni", "Zr", "Zr", "Zr", "Zr", "Zr", "Zr", "Zr", "Ga", "Zr", "Zr", "Zr", "Zr", "Zr", "Zr", "As", "As", "As", "As", "As", "Ga", "As", "Zr", "Ga", "As", "Ga", "Ga", "Ga", "As", "As", "As", "As", "Ga", "Ga", "Ga", "Ga", "Ga", "Ga", "Ga", "Ga", "As", "As", "As", "As", "Ga", "As", "Ga", "As", "Ga", "As", "Ga", "As", "Ga", "As", "Ga", "As", "Ga", "As", "Ga", "As", "Ga", "As", "Ga", "As", "Ga", "As", "Ga", "As", "Ga", "As", "Ga", "As", "Ga", "As", "Ga", "As", "Ga", "As", "Ga", "As", "Ga", "As", "Ga", "As", "Ga", "As", "Ga", "As", "Ga", "As", "Ga", "As", "Ga", "As", "Ga", "As", "Ga", "As", "Ga", "As", "As", "As", "As", "As", "Ga", "Ga", "Ga", "Ga", "Ga", "Ga", "As", "Ga", "Ga", "As", "As", "As", "Ga", "As", "Ga", "As", "Ga", "As", "Ga", "Zr", "As", "Ga", "Ga", "As", "Zr", "Zr", "As", "Zr", "Ga", "As", "As", "Ga", "Zr", "Zr", "Zr", "Zr", "Zr", "Zr", "Zr", "Ni", "Ni", "Ni", "Ni", "Ni", "Ni", "Ni", "Ni", "Ni", "Ni", "Ni", "Ni", "Ni", "Ni", "Zr", "Zr", "Zr", "Zr", "Zr", "Zr", "Zr", "Zr", "Zr", "Zr", "Zr", "Zr", "Zr", "Zr", "Ni", "Ni", "Ni", "Ni", "Ni", "Ni", "Ni"], "cartesian_positions_angstrom": [[-7.019, -5.041, -17.468], [-6.477, -0.171, -17.329], [-7.521, -9.885, -17.331], [-4.184, -3.415, -17.302], [-1.391, -1.819, -17.299], [-4.657, -8.29, -17.304], [-9.78, -6.655, -17.297], [-6.863, -2.587, -16.769], [-7.187, -7.477, -16.777], [-3.951, -0.942, -16.734], [-10.072, -9.098, -16.711], [-4.993, -10.731, -16.706], [-4.344, -5.882, -16.713], [-1.616, -4.241, -16.684], [-6.757, -5.103, -15.133], [-4.547, -3.235, -14.555], [-7.442, -9.736, -14.541], [-6.542, -0.278, -14.514], [-9.571, -6.774, -14.484], [-4.465, -8.323, -14.452], [-1.54, -1.812, -14.441], [-4.002, -0.81, -13.874], [-9.96, -9.225, -13.818], [-2.197, -4.29, -13.785], [-7.105, -2.862, -13.807], [-5.009, -10.705, -13.782], [-4.326, -5.714, -13.713], [-6.951, -7.187, -13.72], [-8.028, -4.949, -12.318], [-8.189, -1.133, -11.963], [-3.971, -7.302, -11.872], [-5.426, -1.819, -11.624], [-2.658, -2.131, -11.599], [-9.512, -7.616, -11.583], [-6.039, -9.742, -10.28], [-6.135, -4.171, -10.254], [-2.034, -4.2, -10.162], [-9.831, -9.765, -10.103], [-4.111, -5.604, -10.07], [-3.87, -0.044, -10.001], [-12.007, -11.04, -9.954], [-8.071, -5.961, -9.863], [-5.969, -8.617, -8.104], [-6.072, -2.865, -8.072], [-1.968, -2.833, -8.051], [-10.044, -8.513, -8.015], [-8.002, -1.338, -8.074], [-4.031, -7.064, -8.052], [-4.023, -1.467, -8.011], [-7.993, -7.196, -7.865], [-8.019, -5.671, -6.015], [-10.024, -9.924, -6.015], [-4.01, -5.671, -6.015], [-6.015, -9.924, -6.015], [-4.01, 0.0, -6.015], [-6.015, -4.253, -6.015], [0.0, 0.0, -6.015], [-2.005, -4.253, -6.015], [-6.015, -2.835, -4.01], [-8.019, -7.088, -4.01], [-2.005, -2.835, -4.01], [-4.01, -7.088, -4.01], [-6.015, -8.506, -4.01], [-4.01, -1.418, -4.01], [-10.024, -8.506, -4.01], [-8.019, -1.418, -4.01], [-4.01, 0.0, -2.005], [-6.015, -4.253, -2.005], [0.0, 0.0, -2.005], [-2.005, -4.253, -2.005], [-4.01, -5.671, -2.005], [-6.015, -9.924, -2.005], [-8.019, -5.671, -2.005], [-10.024, -9.924, -2.005], [-6.015, -8.506, 0.0], [-4.01, -1.418, 0.0], [-10.024, -8.506, 0.0], [-8.019, -1.418, 0.0], [-2.005, -2.835, 0.0], [-4.01, -7.088, 0.0], [-6.015, -2.835, 0.0], [-8.019, -7.088, 0.0], [-4.01, -5.671, 2.005], [-6.015, -9.924, 2.005], [-8.019, -5.671, 2.005], [-10.024, -9.924, 2.005], [0.0, 0.0, 2.005], [-2.005, -4.253, 2.005], [-4.01, 0.0, 2.005], [-6.015, -4.253, 2.005], [-2.005, -2.835, 4.01], [-4.01, -7.088, 4.01], [-6.015, -2.835, 4.01], [-8.019, -7.088, 4.01], [-10.024, -8.506, 4.01], [-8.019, -1.418, 4.01], [-6.015, -8.506, 4.01], [-4.01, -1.418, 4.01], [0.0, 0.0, 6.015], [-2.005, -4.253, 6.015], [-4.01, 0.0, 6.015], [-6.015, -4.253, 6.015], [-8.019, -5.671, 6.015], [-10.024, -9.924, 6.015], [-4.01, -5.671, 6.015], [-6.015, -9.924, 6.015], [-8.006, -7.087, 7.995], [-4.018, -1.431, 7.991], [-4.024, -7.114, 7.998], [-8.006, -1.421, 8.018], [-2.005, -2.78, 7.97], [-10.019, -8.497, 8.022], [-6.026, -8.52, 8.028], [-6.004, -2.9, 8.128], [-7.96, -5.568, 9.896], [-4.007, -5.662, 9.939], [-2.008, -4.271, 9.886], [-4.012, -0.127, 10.039], [-8.132, -0.078, 10.062], [-10.078, -10.061, 9.989], [-6.084, -9.903, 10.105], [-5.969, -4.171, 10.27], [-8.092, -7.0, 11.791], [-8.062, -1.549, 11.993], [-4.022, -6.992, 12.008], [-3.899, -1.572, 12.038], [-9.394, -9.169, 12.082], [-6.046, -8.394, 12.119], [-1.902, -3.428, 12.146], [-6.066, -2.95, 13.023], [-4.616, -5.153, 13.641], [-4.62, 0.141, 13.627], [-7.208, -5.692, 13.808], [-10.814, -8.141, 13.938], [-1.549, -1.548, 14.174], [-7.963, -8.412, 14.27], [-6.259, -10.439, 14.446], [-10.038, -5.367, 14.468], [-10.842, -10.49, 14.996], [-4.182, -2.246, 15.171], [-7.86, -3.621, 15.184], [-5.57, -7.097, 15.216], [-4.851, -4.614, 16.51], [-8.18, -11.092, 16.619], [-7.073, -1.366, 16.714], [-10.493, -7.905, 16.682], [-5.352, -9.471, 16.762], [-7.771, -6.142, 16.826], [-1.994, -3.063, 16.914], [-2.426, -5.49, 17.292], [-7.959, -8.631, 17.344], [-1.581, -0.59, 17.391], [-10.826, -10.298, 17.424], [-4.996, -6.998, 17.499], [-7.245, -3.745, 17.521], [-4.62, -2.215, 17.506], [-3.903, -8.667, 19.016], [-6.798, -10.285, 18.922], [-5.655, -0.546, 18.985], [-3.473, -3.848, 19.0], [-8.472, -2.173, 19.021], [-6.191, -5.404, 19.019], [-9.156, -7.031, 18.966], [-6.529, -7.846, 19.57], [-9.347, -9.481, 19.55], [-4.223, -11.089, 19.583], [-5.957, -2.974, 19.644], [-3.08, -1.376, 19.572], [-8.852, -4.605, 19.61], [-3.656, -6.248, 19.619], [-3.89, -8.676, 21.855], [-6.766, -10.289, 21.816], [-5.664, -0.543, 21.835], [-3.407, -3.793, 21.86], [-8.567, -2.164, 21.851], [-6.224, -5.417, 21.841], [-9.09, -7.05, 21.827], [-6.445, -7.861, 22.406], [-9.319, -9.473, 22.414], [-4.215, -11.089, 22.428], [-5.998, -2.977, 22.442], [-3.101, -1.364, 22.414], [-8.88, -4.602, 22.418], [-3.63, -6.232, 22.473]]}, "structure_relaxed_in_r2scan": {"lattice_angstrom": [[-8.019, 0.0, 0.0], [-4.01, -11.341, 0.0], [-0.664, -1.207, 41.397]], "species": ["Ni", "Ni", "Ni", "Ni", "Ni", "Ni", "Ni", "Zr", "Zr", "Zr", "Zr", "Zr", "Zr", "Zr", "Ga", "Zr", "Zr", "Zr", "Zr", "Zr", "Zr", "As", "As", "As", "As", "As", "Ga", "As", "Zr", "Ga", "As", "Ga", "Ga", "Ga", "As", "As", "As", "As", "Ga", "Ga", "Ga", "Ga", "Ga", "Ga", "Ga", "Ga", "As", "As", "As", "As", "Ga", "As", "Ga", "As", "Ga", "As", "Ga", "As", "Ga", "As", "Ga", "As", "Ga", "As", "Ga", "As", "Ga", "As", "Ga", "As", "Ga", "As", "Ga", "As", "Ga", "As", "Ga", "As", "Ga", "As", "Ga", "As", "Ga", "As", "Ga", "As", "Ga", "As", "Ga", "As", "Ga", "As", "Ga", "As", "Ga", "As", "Ga", "As", "Ga", "As", "Ga", "As", "Ga", "As", "Ga", "As", "As", "As", "As", "As", "Ga", "Ga", "Ga", "Ga", "Ga", "Ga", "As", "Ga", "Ga", "As", "As", "As", "Ga", "As", "Ga", "As", "Ga", "As", "Ga", "Zr", "As", "Ga", "Ga", "As", "Zr", "Zr", "As", "Zr", "Ga", "As", "As", "Ga", "Zr", "Zr", "Zr", "Zr", "Zr", "Zr", "Zr", "Ni", "Ni", "Ni", "Ni", "Ni", "Ni", "Ni", "Ni", "Ni", "Ni", "Ni", "Ni", "Ni", "Ni", "Zr", "Zr", "Zr", "Zr", "Zr", "Zr", "Zr", "Zr", "Zr", "Zr", "Zr", "Zr", "Zr", "Zr", "Ni", "Ni", "Ni", "Ni", "Ni", "Ni", "Ni"], "cartesian_positions_angstrom": [[-7.033, -5.042, -17.461], [-6.455, -0.164, -17.335], [-7.505, -9.88, -17.364], [-4.176, -3.437, -17.287], [-1.343, -1.784, -17.348], [-4.657, -8.294, -17.322], [-9.691, -6.635, -17.32], [-6.83, -2.584, -16.664], [-7.13, -7.502, -16.719], [-3.933, -0.938, -16.72], [-10.068, -9.08, -16.705], [-4.96, -10.715, -16.67], [-4.25, -5.933, -16.699], [-1.623, -4.184, -16.726], [-6.656, -5.071, -15.13], [-4.482, -3.213, -14.478], [-7.424, -9.711, -14.539], [-6.508, -0.29, -14.459], [-9.536, -6.783, -14.493], [-4.424, -8.32, -14.4], [-1.486, -1.794, -14.532], [-3.931, -0.778, -13.937], [-9.941, -9.208, -13.81], [-2.066, -4.313, -13.917], [-7.03, -2.807, -13.662], [-4.995, -10.706, -13.767], [-4.338, -5.681, -13.623], [-6.912, -7.138, -13.728], [-7.98, -4.967, -12.337], [-8.298, -1.164, -11.946], [-3.999, -7.292, -11.833], [-4.904, -1.956, -11.588], [-2.439, -2.705, -11.864], [-9.538, -7.654, -11.594], [-6.144, -9.766, -10.282], [-6.08, -4.084, -10.268], [-1.985, -4.314, -10.04], [-9.948, -9.719, -10.095], [-4.137, -5.607, -10.021], [-4.044, 0.005, -10.042], [-12.081, -11.037, -9.998], [-7.972, -6.032, -9.915], [-6.019, -8.645, -8.107], [-6.075, -2.856, -8.067], [-1.987, -2.784, -8.03], [-10.082, -8.492, -7.998], [-8.008, -1.326, -8.078], [-4.08, -7.082, -8.023], [-4.048, -1.434, -8.025], [-8.008, -7.198, -7.864], [-8.019, -5.671, -6.015], [-10.024, -9.924, -6.015], [-4.01, -5.671, -6.015], [-6.015, -9.924, -6.015], [-4.01, 0.0, -6.015], [-6.015, -4.253, -6.015], [0.0, 0.0, -6.015], [-2.005, -4.253, -6.015], [-6.015, -2.835, -4.01], [-8.019, -7.088, -4.01], [-2.005, -2.835, -4.01], [-4.01, -7.088, -4.01], [-6.015, -8.506, -4.01], [-4.01, -1.418, -4.01], [-10.024, -8.506, -4.01], [-8.019, -1.418, -4.01], [-4.01, 0.0, -2.005], [-6.015, -4.253, -2.005], [0.0, 0.0, -2.005], [-2.005, -4.253, -2.005], [-4.01, -5.671, -2.005], [-6.015, -9.924, -2.005], [-8.019, -5.671, -2.005], [-10.024, -9.924, -2.005], [-6.015, -8.506, 0.0], [-4.01, -1.418, 0.0], [-10.024, -8.506, 0.0], [-8.019, -1.418, 0.0], [-2.005, -2.835, 0.0], [-4.01, -7.088, 0.0], [-6.015, -2.835, 0.0], [-8.019, -7.088, 0.0], [-4.01, -5.671, 2.005], [-6.015, -9.924, 2.005], [-8.019, -5.671, 2.005], [-10.024, -9.924, 2.005], [0.0, 0.0, 2.005], [-2.005, -4.253, 2.005], [-4.01, 0.0, 2.005], [-6.015, -4.253, 2.005], [-2.005, -2.835, 4.01], [-4.01, -7.088, 4.01], [-6.015, -2.835, 4.01], [-8.019, -7.088, 4.01], [-10.024, -8.506, 4.01], [-8.019, -1.418, 4.01], [-6.015, -8.506, 4.01], [-4.01, -1.418, 4.01], [0.0, 0.0, 6.015], [-2.005, -4.253, 6.015], [-4.01, 0.0, 6.015], [-6.015, -4.253, 6.015], [-8.019, -5.671, 6.015], [-10.024, -9.924, 6.015], [-4.01, -5.671, 6.015], [-6.015, -9.924, 6.015], [-8.008, -7.088, 8.0], [-4.024, -1.424, 7.983], [-4.028, -7.112, 7.997], [-8.01, -1.402, 8.029], [-2.006, -2.772, 7.966], [-10.022, -8.496, 8.022], [-6.029, -8.521, 8.03], [-6.008, -2.888, 8.124], [-7.947, -5.541, 9.886], [-3.991, -5.654, 9.942], [-2.004, -4.246, 9.885], [-4.016, -0.104, 10.024], [-8.14, -0.043, 10.081], [-10.073, -10.036, 9.994], [-6.105, -9.871, 10.117], [-5.954, -4.158, 10.268], [-8.253, -6.804, 11.903], [-8.052, -1.554, 11.979], [-4.029, -7.018, 12.006], [-3.914, -1.551, 12.02], [-9.412, -9.079, 12.08], [-6.178, -8.242, 12.077], [-1.896, -3.41, 12.158], [-6.043, -2.945, 12.998], [-4.599, -5.156, 13.63], [-4.558, 0.164, 13.633], [-7.144, -5.712, 13.89], [-10.89, -8.23, 13.974], [-1.524, -1.483, 14.173], [-7.994, -8.439, 14.321], [-6.22, -10.38, 14.401], [-9.973, -5.484, 14.4], [-10.859, -10.578, 15.002], [-4.198, -2.232, 15.179], [-7.911, -3.604, 15.188], [-5.467, -7.159, 15.153], [-4.849, -4.642, 16.493], [-8.186, -11.125, 16.622], [-7.117, -1.406, 16.752], [-10.493, -7.942, 16.679], [-5.365, -9.524, 16.781], [-7.769, -6.181, 16.795], [-2.018, -3.095, 16.886], [-2.436, -5.525, 17.282], [-7.952, -8.67, 17.344], [-1.617, -0.613, 17.4], [-10.807, -10.336, 17.433], [-4.975, -7.037, 17.455], [-7.265, -3.81, 17.509], [-4.619, -2.226, 17.51], [-3.918, -8.703, 19.027], [-6.787, -10.298, 18.958], [-5.674, -0.583, 19.032], [-3.46, -3.864, 19.026], [-8.511, -2.212, 19.024], [-6.17, -5.429, 19.018], [-9.16, -7.062, 18.956], [-6.533, -7.842, 19.554], [-9.339, -9.511, 19.542], [-4.231, -11.119, 19.592], [-5.964, -3.012, 19.634], [-3.095, -1.392, 19.57], [-8.838, -4.644, 19.601], [-3.648, -6.272, 19.596], [-3.884, -8.697, 21.862], [-6.769, -10.292, 21.818], [-5.66, -0.568, 21.849], [-3.402, -3.789, 21.857], [-8.53, -2.194, 21.864], [-6.206, -5.44, 21.878], [-9.069, -7.074, 21.839], [-6.454, -7.877, 22.423], [-9.312, -9.492, 22.403], [-4.225, -11.11, 22.424], [-5.993, -3.009, 22.461], [-3.07, -1.363, 22.396], [-8.866, -4.615, 22.407], [-3.603, -6.246, 22.46]]}}, {"contact_face": "(010)", "contact_strains_percent": [0.1, -4.4], "area_angstrom2": 113.7, "formula": "As65Ga64Ni55Zr55", "electron_barrier_eV": 0.43, "hole_barrier_eV": 0.8, "interface_energy_J_per_m2": 0.4, "rough_electron_barriers_at_the_semiconductors_upper_and_lower_faces_from_the_field_in_its_middle_eV": [0.38, 0.48], "k_mesh": [4, 2, 1], "largest_force_eV_per_angstrom": 0.038, "relaxation_settled": true, "thickest_mixed_layer_angstrom": 1.6, "contact_atoms": 110, "contact_atoms_over_3.6_angstrom_from_the_semiconductors": 73, "structure_from_the_learned_potential": {"lattice_angstrom": [[-8.019, 5.671, 0.0], [-4.01, -11.341, 0.0], [-2.33, -3.267, 41.196]], "species": ["Zr", "Zr", "Zr", "Zr", "Zr", "Zr", "Zr", "Zr", "Zr", "Ni", "Ni", "Ni", "Ni", "Ni", "Ni", "Ni", "Ni", "Ni", "Ni", "Ni", "Ni", "Ni", "Ni", "Ni", "Ni", "Ni", "Ni", "Zr", "Zr", "Zr", "Zr", "Zr", "Zr", "Zr", "Zr", "Zr", "As", "Ni", "Ga", "As", "As", "Ga", "Ga", "Ga", "As", "As", "As", "As", "As", "As", "Ga", "As", "Ga", "Ga", "Ga", "Ga", "Ga", "Ga", "Ga", "Ga", "Ga", "As", "As", "As", "As", "As", "Ga", "As", "Ga", "As", "Ga", "As", "Ga", "As", "Ga", "As", "Ga", "As", "Ga", "As", "Ga", "As", "Ga", "As", "Ga", "As", "Ga", "As", "Ga", "As", "Ga", "As", "Ga", "As", "Ga", "As", "Ga", "As", "Ga", "As", "Ga", "As", "Ga", "As", "Ga", "As", "Ga", "As", "Ga", "As", "Ga", "As", "Ga", "As", "Ga", "As", "Ga", "As", "Ga", "As", "Ga", "As", "Ga", "As", "Ga", "As", "Ga", "As", "Ga", "As", "Ga", "As", "Ga", "As", "Ga", "As", "As", "As", "As", "As", "Ga", "As", "Ga", "Ga", "Ga", "Ga", "Ga", "Ga", "As", "Ga", "As", "Ga", "Ga", "As", "As", "As", "Zr", "As", "Ga", "Ga", "Ga", "As", "As", "Ga", "As", "Ga", "As", "Zr", "Zr", "Zr", "Zr", "Zr", "Zr", "Zr", "Zr", "Zr", "Ni", "Ni", "Ni", "Ni", "Ni", "Ni", "Ni", "Ni", "Ni", "Ni", "Ni", "Ni", "Ni", "Ni", "Ni", "Ni", "Ni", "Ni", "Zr", "Zr", "Zr", "Zr", "Zr", "Zr", "Zr", "Zr", "Zr", "Zr", "Zr", "Zr", "Zr", "Zr", "Zr", "Zr", "Zr", "Zr", "Ni", "Ni", "Ni", "Ni", "Ni", "Ni", "Ni", "Ni", "Ni", "Ni", "Ni", "Ni", "Ni", "Ni", "Ni", "Ni", "Ni", "Ni", "Zr", "Zr", "Zr", "Zr", "Zr", "Zr", "Zr", "Zr", "Zr"], "cartesian_positions_angstrom": [[-4.269, -4.03, -16.833], [-2.016, -0.986, -16.832], [-9.637, -0.273, -16.831], [-4.757, 0.938, -16.808], [-6.921, -2.163, -16.803], [-7.386, 2.935, -16.79], [-9.181, -5.32, -16.767], [-6.534, -7.291, -16.77], [-3.814, -9.043, -16.75], [-2.229, 1.505, -16.221], [-4.494, -1.588, -16.203], [-9.355, -2.813, -16.188], [-7.224, 0.412, -16.19], [-4.157, -6.527, -16.177], [-4.974, 3.483, -16.179], [-1.772, -3.45, -16.167], [-6.68, -4.736, -16.166], [-7.656, 5.49, -16.074], [-3.24, -0.174, -14.757], [-3.103, -4.824, -14.682], [-8.191, -1.224, -14.65], [-7.72, -6.351, -14.606], [-5.181, -8.246, -14.566], [-5.497, -3.174, -14.573], [-8.726, 3.757, -14.563], [-6.298, 2.032, -14.537], [-10.667, -4.16, -14.422], [-2.609, -7.232, -14.035], [-3.779, 2.334, -14.012], [-8.087, -3.788, -13.996], [-6.214, 4.648, -13.94], [-5.811, -0.538, -13.904], [-8.676, 1.214, -13.747], [-1.019, 0.58, -13.743], [-5.366, -5.692, -13.735], [-3.113, -2.515, -13.481], [-3.581, -0.032, -12.414], [-3.002, -4.81, -12.275], [-5.795, -3.098, -12.225], [-7.884, -6.767, -12.24], [-7.964, -1.439, -12.232], [-6.253, 2.323, -12.193], [-10.505, -3.612, -12.13], [-5.843, -8.415, -12.083], [-8.242, 3.979, -12.126], [-3.86, -7.062, -11.663], [-1.969, -4.123, -10.259], [-5.971, -4.202, -10.015], [-1.896, 1.556, -9.964], [-6.063, 1.38, -9.972], [-8.107, -0.045, -10.081], [-10.066, -4.432, -9.933], [-8.114, 5.529, -10.058], [-7.958, -5.663, -10.009], [-3.925, 0.212, -9.95], [-3.903, -5.519, -9.775], [-2.021, -2.865, -8.068], [-10.029, -2.856, -8.008], [-6.026, -2.796, -8.011], [-6.033, 2.846, -8.005], [-5.962, -8.459, -7.944], [-3.996, -1.403, -8.088], [-8.05, -1.427, -8.057], [-8.0, -7.111, -8.036], [-8.054, 4.214, -8.014], [-3.97, -7.081, -7.941], [-4.01, 0.0, -6.015], [-6.015, -4.253, -6.015], [-8.019, -5.671, -6.015], [-6.015, 1.418, -6.015], [-4.01, -11.341, -6.015], [-2.005, -4.253, -6.015], [-4.01, -5.671, -6.015], [-2.005, 1.418, -6.015], [-8.019, 0.0, -6.015], [-10.024, -4.253, -6.015], [-6.015, -8.506, -4.01], [-4.01, -1.418, -4.01], [-6.015, -2.835, -4.01], [-8.019, -7.088, -4.01], [-10.024, -2.835, -4.01], [-8.019, 4.253, -4.01], [-2.005, -2.835, -4.01], [-4.01, -7.088, -4.01], [-6.015, 2.835, -4.01], [-8.019, -1.418, -4.01], [-4.01, -5.671, -2.005], [-2.005, 1.418, -2.005], [-4.01, 0.0, -2.005], [-6.015, -4.253, -2.005], [-8.019, 0.0, -2.005], [-10.024, -4.253, -2.005], [0.0, 0.0, -2.005], [-2.005, -4.253, -2.005], [-8.019, -5.671, -2.005], [-6.015, 1.418, -2.005], [-2.005, -2.835, 0.0], [-4.01, -7.088, 0.0], [-6.015, -8.506, 0.0], [-4.01, -1.418, 0.0], [-6.015, 2.835, 0.0], [-8.019, -1.418, 0.0], [-10.024, -2.835, 0.0], [-8.019, 4.253, 0.0], [-6.015, -2.835, 0.0], [-8.019, -7.088, 0.0], [0.0, 0.0, 2.005], [-2.005, -4.253, 2.005], [-4.01, -5.671, 2.005], [-6.015, -9.924, 2.005], [-8.019, -5.671, 2.005], [-6.015, 1.418, 2.005], [-8.019, 0.0, 2.005], [-10.024, -4.253, 2.005], [-4.01, 0.0, 2.005], [-6.015, -4.253, 2.005], [-10.024, -2.835, 4.01], [-8.019, 4.253, 4.01], [-2.005, -2.835, 4.01], [-4.01, -7.088, 4.01], [-6.015, -2.835, 4.01], [-8.019, -7.088, 4.01], [-6.015, 2.835, 4.01], [-8.019, -1.418, 4.01], [-6.015, -8.506, 4.01], [-4.01, -1.418, 4.01], [-8.019, 0.0, 6.015], [-10.024, -4.253, 6.015], [0.0, 0.0, 6.015], [-2.005, -4.253, 6.015], [-4.01, 0.0, 6.015], [-6.015, -4.253, 6.015], [-8.019, -5.671, 6.015], [-6.015, 1.418, 6.015], [-4.01, -5.671, 6.015], [-2.005, 1.418, 6.015], [-8.029, -7.16, 7.896], [-4.021, -1.42, 8.026], [-4.026, -7.102, 8.075], [-8.008, 4.304, 8.102], [-6.043, 2.854, 7.943], [-8.03, -1.386, 8.122], [-6.02, -2.794, 7.938], [-1.995, -2.787, 8.003], [-10.027, -2.819, 8.026], [-6.024, -8.557, 8.06], [-8.073, -5.614, 9.699], [-4.108, -0.037, 10.057], [-6.037, -4.29, 9.955], [-8.127, 0.262, 10.112], [-6.007, 1.568, 9.986], [-4.015, -5.705, 10.111], [-7.971, 5.767, 10.129], [-2.115, -4.126, 10.08], [-9.974, -4.111, 10.106], [-2.07, 1.341, 10.114], [-6.564, -1.768, 11.006], [-7.808, -6.858, 11.767], [-5.475, 2.734, 12.18], [-9.162, -3.062, 12.304], [-2.872, 1.964, 12.373], [-4.036, -6.712, 12.429], [-4.193, -1.615, 12.337], [-2.155, -3.328, 12.405], [-7.731, 4.912, 12.453], [-6.929, -4.439, 12.455], [-7.319, 0.264, 12.708], [-3.928, -9.248, 13.744], [-9.305, -5.644, 13.893], [-9.711, -0.402, 13.907], [-2.095, -0.89, 14.032], [-6.396, -7.069, 14.07], [-4.88, 0.723, 14.08], [-7.565, 2.701, 14.145], [-4.465, -4.305, 14.133], [-7.026, -2.187, 14.113], [-2.402, 1.627, 14.679], [-9.547, -2.947, 14.722], [-4.97, 3.251, 14.798], [-2.046, -3.492, 14.762], [-7.727, 5.337, 14.815], [-6.967, -4.694, 14.854], [-3.921, -6.868, 14.866], [-4.462, -1.792, 14.838], [-7.34, 0.252, 15.047], [-7.977, -6.376, 16.338], [-10.588, -4.524, 16.32], [-5.238, -8.28, 16.339], [-3.456, -0.048, 16.336], [-0.858, -1.919, 16.351], [-3.031, -5.143, 16.362], [-8.455, -1.356, 16.406], [-5.694, -3.265, 16.423], [-6.127, 1.771, 16.467], [-6.39, 4.292, 16.942], [-3.673, 2.467, 16.96], [-1.018, 0.6, 16.934], [-8.178, -3.857, 16.996], [-5.491, -5.779, 16.997], [-2.803, -7.697, 17.007], [-3.254, -2.598, 17.003], [-5.925, -0.754, 17.015], [-8.652, 1.217, 17.029], [-0.795, -1.936, 19.256], [-10.623, -4.528, 19.248], [-8.385, -1.332, 19.27], [-6.155, 1.794, 19.272], [-7.945, -6.387, 19.259], [-5.713, -3.25, 19.275], [-3.478, -0.073, 19.245], [-5.263, -8.276, 19.259], [-3.043, -5.138, 19.26], [-8.625, 1.205, 19.854], [-6.362, 4.306, 19.85], [-8.18, -3.861, 19.842], [-5.924, -0.736, 19.847], [-3.707, 2.437, 19.849], [-5.488, -5.767, 19.833], [-3.244, -2.606, 19.849], [-1.044, 0.565, 19.842], [-2.805, -7.666, 19.853], [-7.484, 2.747, 21.557], [-9.277, -5.446, 21.547], [-7.055, -2.297, 21.548], [-4.821, 0.837, 21.542], [-6.61, -7.327, 21.528], [-4.348, -4.206, 21.529], [-2.162, -1.002, 21.535], [-3.929, -9.232, 21.544], [-9.742, -0.369, 21.544], [-7.279, 0.224, 22.121], [-5.046, 3.361, 22.15], [-6.823, -4.811, 22.106], [-4.599, -1.685, 22.133], [-2.386, 1.498, 22.132], [-4.152, -6.718, 22.123], [-1.91, -3.503, 22.139], [-7.72, 5.262, 22.124], [-9.503, -2.908, 22.118]]}, "structure_relaxed_in_r2scan": {"lattice_angstrom": [[-8.019, 5.671, 0.0], [-4.01, -11.341, 0.0], [-2.345, -3.264, 41.22]], "species": ["Zr", "Zr", "Zr", "Zr", "Zr", "Zr", "Zr", "Zr", "Zr", "Ni", "Ni", "Ni", "Ni", "Ni", "Ni", "Ni", "Ni", "Ni", "Ni", "Ni", "Ni", "Ni", "Ni", "Ni", "Ni", "Ni", "Ni", "Zr", "Zr", "Zr", "Zr", "Zr", "Zr", "Zr", "Zr", "Zr", "As", "Ni", "Ga", "As", "As", "Ga", "Ga", "Ga", "As", "As", "As", "As", "As", "As", "Ga", "As", "Ga", "Ga", "Ga", "Ga", "Ga", "Ga", "Ga", "Ga", "Ga", "As", "As", "As", "As", "As", "Ga", "As", "Ga", "As", "Ga", "As", "Ga", "As", "Ga", "As", "Ga", "As", "Ga", "As", "Ga", "As", "Ga", "As", "Ga", "As", "Ga", "As", "Ga", "As", "Ga", "As", "Ga", "As", "Ga", "As", "Ga", "As", "Ga", "As", "Ga", "As", "Ga", "As", "Ga", "As", "Ga", "As", "Ga", "As", "Ga", "As", "Ga", "As", "Ga", "As", "Ga", "As", "Ga", "As", "Ga", "As", "Ga", "As", "Ga", "As", "Ga", "As", "Ga", "As", "Ga", "As", "Ga", "As", "Ga", "As", "As", "As", "As", "As", "Ga", "As", "Ga", "Ga", "Ga", "Ga", "Ga", "Ga", "As", "Ga", "As", "Ga", "Ga", "As", "As", "As", "Zr", "As", "Ga", "Ga", "Ga", "As", "As", "Ga", "As", "Ga", "As", "Zr", "Zr", "Zr", "Zr", "Zr", "Zr", "Zr", "Zr", "Zr", "Ni", "Ni", "Ni", "Ni", "Ni", "Ni", "Ni", "Ni", "Ni", "Ni", "Ni", "Ni", "Ni", "Ni", "Ni", "Ni", "Ni", "Ni", "Zr", "Zr", "Zr", "Zr", "Zr", "Zr", "Zr", "Zr", "Zr", "Zr", "Zr", "Zr", "Zr", "Zr", "Zr", "Zr", "Zr", "Zr", "Ni", "Ni", "Ni", "Ni", "Ni", "Ni", "Ni", "Ni", "Ni", "Ni", "Ni", "Ni", "Ni", "Ni", "Ni", "Ni", "Ni", "Ni", "Zr", "Zr", "Zr", "Zr", "Zr", "Zr", "Zr", "Zr", "Zr"], "cartesian_positions_angstrom": [[-4.274, -4.035, -16.829], [-2.012, -0.969, -16.816], [-9.61, -0.254, -16.812], [-4.75, 0.952, -16.809], [-6.922, -2.178, -16.8], [-7.388, 2.905, -16.77], [-9.152, -5.3, -16.745], [-6.507, -7.263, -16.761], [-3.823, -9.08, -16.742], [-2.251, 1.544, -16.23], [-4.5, -1.586, -16.234], [-9.386, -2.79, -16.186], [-7.196, 0.39, -16.176], [-4.093, -6.552, -16.202], [-4.965, 3.504, -16.191], [-1.794, -3.431, -16.197], [-6.668, -4.724, -16.166], [-7.618, 5.45, -16.106], [-3.282, -0.136, -14.78], [-3.101, -4.81, -14.701], [-8.169, -1.257, -14.645], [-7.689, -6.335, -14.609], [-5.16, -8.223, -14.568], [-5.522, -3.142, -14.575], [-8.701, 3.737, -14.564], [-6.283, 2.038, -14.543], [-10.668, -4.174, -14.451], [-2.584, -7.206, -14.026], [-3.756, 2.355, -14.026], [-8.071, -3.804, -13.982], [-6.193, 4.658, -13.944], [-5.796, -0.523, -13.913], [-8.666, 1.204, -13.802], [-1.018, 0.587, -13.862], [-5.338, -5.688, -13.774], [-3.086, -2.493, -13.525], [-3.556, 0.005, -12.415], [-2.938, -4.775, -12.315], [-5.792, -3.002, -12.204], [-7.861, -6.763, -12.257], [-7.919, -1.451, -12.226], [-6.238, 2.353, -12.192], [-10.561, -3.65, -12.168], [-5.84, -8.434, -12.052], [-8.219, 3.988, -12.135], [-3.868, -7.073, -11.656], [-1.983, -4.153, -10.228], [-5.958, -4.214, -10.032], [-1.902, 1.552, -9.942], [-6.08, 1.38, -9.98], [-8.116, -0.056, -10.083], [-10.076, -4.428, -9.955], [-8.123, 5.52, -10.05], [-7.959, -5.656, -10.03], [-3.94, 0.217, -9.96], [-3.902, -5.548, -9.763], [-2.032, -2.873, -8.08], [-10.034, -2.868, -8.028], [-6.018, -2.805, -8.028], [-6.038, 2.846, -8.018], [-5.983, -8.457, -7.943], [-3.999, -1.396, -8.08], [-8.047, -1.436, -8.041], [-8.014, -7.096, -8.033], [-8.062, 4.21, -7.992], [-3.983, -7.098, -7.921], [-4.01, 0.0, -6.015], [-6.015, -4.253, -6.015], [-8.019, -5.671, -6.015], [-6.015, 1.418, -6.015], [-4.01, -11.341, -6.015], [-2.005, -4.253, -6.015], [-4.01, -5.671, -6.015], [-2.005, 1.418, -6.015], [-8.019, 0.0, -6.015], [-10.024, -4.253, -6.015], [-6.015, -8.506, -4.01], [-4.01, -1.418, -4.01], [-6.015, -2.835, -4.01], [-8.019, -7.088, -4.01], [-10.024, -2.835, -4.01], [-8.019, 4.253, -4.01], [-2.005, -2.835, -4.01], [-4.01, -7.088, -4.01], [-6.015, 2.835, -4.01], [-8.019, -1.418, -4.01], [-4.01, -5.671, -2.005], [-2.005, 1.418, -2.005], [-4.01, 0.0, -2.005], [-6.015, -4.253, -2.005], [-8.019, 0.0, -2.005], [-10.024, -4.253, -2.005], [0.0, 0.0, -2.005], [-2.005, -4.253, -2.005], [-8.019, -5.671, -2.005], [-6.015, 1.418, -2.005], [-2.005, -2.835, 0.0], [-4.01, -7.088, 0.0], [-6.015, -8.506, 0.0], [-4.01, -1.418, 0.0], [-6.015, 2.835, 0.0], [-8.019, -1.418, 0.0], [-10.024, -2.835, 0.0], [-8.019, 4.253, 0.0], [-6.015, -2.835, 0.0], [-8.019, -7.088, 0.0], [0.0, 0.0, 2.005], [-2.005, -4.253, 2.005], [-4.01, -5.671, 2.005], [-6.015, -9.924, 2.005], [-8.019, -5.671, 2.005], [-6.015, 1.418, 2.005], [-8.019, 0.0, 2.005], [-10.024, -4.253, 2.005], [-4.01, 0.0, 2.005], [-6.015, -4.253, 2.005], [-10.024, -2.835, 4.01], [-8.019, 4.253, 4.01], [-2.005, -2.835, 4.01], [-4.01, -7.088, 4.01], [-6.015, -2.835, 4.01], [-8.019, -7.088, 4.01], [-6.015, 2.835, 4.01], [-8.019, -1.418, 4.01], [-6.015, -8.506, 4.01], [-4.01, -1.418, 4.01], [-8.019, 0.0, 6.015], [-10.024, -4.253, 6.015], [0.0, 0.0, 6.015], [-2.005, -4.253, 6.015], [-4.01, 0.0, 6.015], [-6.015, -4.253, 6.015], [-8.019, -5.671, 6.015], [-6.015, 1.418, 6.015], [-4.01, -5.671, 6.015], [-2.005, 1.418, 6.015], [-8.015, -7.146, 7.907], [-4.018, -1.44, 8.001], [-4.025, -7.092, 8.067], [-8.011, 4.312, 8.095], [-6.033, 2.875, 7.936], [-8.032, -1.393, 8.066], [-6.028, -2.808, 7.951], [-1.982, -2.806, 8.031], [-10.037, -2.827, 8.039], [-6.012, -8.556, 8.075], [-8.08, -5.601, 9.732], [-4.09, -0.002, 9.985], [-6.026, -4.295, 9.935], [-8.088, 0.196, 10.066], [-6.01, 1.563, 9.95], [-4.01, -5.72, 10.13], [-7.961, 5.756, 10.15], [-2.083, -4.177, 10.076], [-9.988, -4.106, 10.113], [-2.053, 1.348, 10.127], [-6.576, -1.865, 11.07], [-7.825, -6.87, 11.785], [-5.509, 2.743, 12.136], [-9.187, -3.023, 12.303], [-2.866, 1.966, 12.387], [-4.009, -6.698, 12.45], [-4.18, -1.66, 12.364], [-2.079, -3.356, 12.396], [-7.697, 4.786, 12.43], [-6.971, -4.452, 12.511], [-7.396, 0.249, 12.695], [-3.912, -9.195, 13.952], [-9.302, -5.634, 13.985], [-9.726, -0.438, 14.004], [-2.107, -0.924, 14.066], [-6.412, -7.059, 14.105], [-4.915, 0.72, 14.065], [-7.576, 2.649, 14.14], [-4.478, -4.262, 14.087], [-6.992, -2.173, 14.147], [-2.429, 1.599, 14.683], [-9.469, -2.999, 14.755], [-4.915, 3.223, 14.784], [-2.056, -3.498, 14.78], [-7.734, 5.335, 14.773], [-6.983, -4.673, 14.905], [-4.002, -6.779, 14.912], [-4.479, -1.78, 14.841], [-7.34, 0.228, 15.05], [-7.95, -6.403, 16.384], [-10.607, -4.531, 16.35], [-5.251, -8.284, 16.357], [-3.447, -0.066, 16.349], [-0.838, -1.941, 16.364], [-3.028, -5.122, 16.398], [-8.418, -1.377, 16.464], [-5.711, -3.225, 16.449], [-6.151, 1.791, 16.475], [-6.382, 4.294, 16.908], [-3.688, 2.436, 16.941], [-1.024, 0.578, 16.923], [-8.197, -3.878, 17.01], [-5.485, -5.745, 16.985], [-2.796, -7.693, 16.987], [-3.256, -2.602, 16.999], [-5.902, -0.716, 17.012], [-8.646, 1.194, 17.047], [-0.791, -1.94, 19.277], [-10.63, -4.536, 19.274], [-8.383, -1.343, 19.292], [-6.146, 1.809, 19.295], [-7.948, -6.401, 19.275], [-5.71, -3.237, 19.282], [-3.474, -0.083, 19.271], [-5.266, -8.273, 19.264], [-3.048, -5.151, 19.282], [-8.623, 1.201, 19.874], [-6.366, 4.31, 19.868], [-8.179, -3.87, 19.864], [-5.928, -0.72, 19.859], [-3.698, 2.426, 19.864], [-5.497, -5.756, 19.84], [-3.234, -2.619, 19.854], [-1.051, 0.567, 19.859], [-2.801, -7.676, 19.864], [-7.487, 2.758, 21.583], [-9.274, -5.457, 21.569], [-7.059, -2.286, 21.567], [-4.815, 0.838, 21.562], [-6.602, -7.326, 21.541], [-4.35, -4.199, 21.547], [-2.153, -1.018, 21.555], [-3.937, -9.22, 21.568], [-9.725, -0.389, 21.566], [-7.272, 0.235, 22.134], [-5.042, 3.359, 22.143], [-6.822, -4.804, 22.111], [-4.594, -1.681, 22.127], [-2.384, 1.491, 22.137], [-4.146, -6.704, 22.123], [-1.908, -3.524, 22.141], [-7.725, 5.273, 22.142], [-9.505, -2.922, 22.128]]}}], "notes_on_the_results": {"notes": ["in cell 1 the two interfaces together are rich in the semiconductor's anions, as the search could choose among a face's endings and add atoms; a real contact with fewer to draw on could have another barrier", "in all of its cells the two crystals have mixed, so the interface isn't abrupt: the barrier there is that of the mixed layer found, and not of the contact's own crystal and face, and the interface energy includes the heat of that reaction, as far as this thin cell and short search let it go", "the search could add or remove atoms at the chemical potentials given, as if from a reservoir, and the interface energy includes what that gained; had the two crystals been their only source, with pure elements left over, the same cells would give 0.58 J/m², or less if those elements reacted in turn", "the calculated gap is 0.2 to 0.4 eV narrower than the measured one"]}, "run_times": ["structure search with the learned potential PET-MAD, 4 runs (134 to 239 atoms): 697 to 1,241 s each on 16 vCPUs (AMD EPYC).", "r²SCAN relaxation in our DFT code (134 atoms): 204 s on 16 vCPUs (AMD EPYC).", "r²SCAN single point in our DFT code (134 atoms): 1,950 s on 16 vCPUs (Intel Xeon).", "r²SCAN relaxation in our DFT code, 3 runs (184 to 239 atoms): 358 to 682 s each on 60 vCPUs (Intel Xeon).", "r²SCAN single point in our DFT code, 3 runs (184 to 239 atoms): 142 to 414 s each on 60 vCPUs (AMD EPYC, Intel Xeon)."]}